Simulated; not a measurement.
{"reaction": "[Pd(C₂H₈N₂)(H₂O)₂]²⁺ + C₂H₈N₂ ⇌ [Pd(C₂H₈N₂)₂]²⁺ + 2 H₂O", "what": "Binding of C₂H₈N₂, to give Pd(II) with 2 × ethylenediamine, at a net charge of +2", "ligand": {"name": "ethylenediamine", "as_a_neutral_molecule": "C₂H₈N₂", "SMILES_without_its_movable_protons,_and_with_its_donors_numbered": "[NH2:1]CC[NH2:2]"}, "about": "An equilibrium in water at 25 °C and infinite dilution, of the sort that decides what wet etches, cleans and polishes dissolve and keep in solution. A complex here has one central atom, and is given in its lowest form found, with whatever number of bound waters that has. Ions and ligands are crossed to fill series, so many of these species would really precipitate, polymerise or react further, or form too slowly to be seen, and none of that is considered.", "series": ["Binding of C₂H₈N₂, to give M(II) with 2 × ethylenediamine, at a net charge of +2", "Binding of L, with a charge of 0, to give Pd(II) with 2 × L, at a net charge of +2", "Binding of C₂H₈N₂, to give Pd(II) with n × ethylenediamine, at a net charge of +2"], "method": {"solvent": "There are two models of the water, both inside a continuum. The fuller one gives each solute 12 explicit outer waters, beyond any that are bound to its centre. The other has no outer waters. The continuum has no hydrogen bonds, and hydrates small or highly charged ions too weakly, so without outer waters a reaction that neutralises charge is often too favourable by many powers of ten.", "structures": "The learned potential OrbMol-v2, with a cheap continuum and corrections from DFT, searched the number of bound waters, the donors, the protons' places, the shape and the conformation. The lowest forms were then relaxed in B3LYP-D4 by PySCF, in C-PCM water with SMD's radii, with def2-SVP on H to F, def2-TZVP on heavier atoms (less the main groups' f functions), and diffuse functions on N, chalcogens and halogens. They were ranked by their free energy in ωB97M-V, the main method, less 8 kJ/mol for each bound water, which is our estimate of its gain from outer waters. The lowest was given outer waters, as were any close second and any likely form with one or two more bound waters, which may last only among outer ones. The lowest of those was then taken, by that method and the potential's vibrations, or by DFT's own where those were in doubt. It's used in every method. The model with no outer waters uses the form from which that cluster was begun, which needn't be its own lowest. Except under its clusters, a species is described below as it is with no outer waters.", "outer_waters": "The learned potential searched about 250 arrangements of the outer waters on that form, and B3LYP-D4 relaxed the whole of the likeliest cluster in which the solute keeps its protons and ligands. Its vibrations are from one-sided differences of DFT's forces, less the potential's estimate of their anharmonic error. A solute X has the chemical potential of X(H₂O)₁₂, less that of (H₂O)₁₂ at a twelfth of the liquid's concentration. One minimum so stands for the liquid's many arrangements. Bound waters may come off as it relaxes, which leaves more than 12 outer ones, and those further ones are subtracted at water's own chemical potential. The solute's conformation isn't searched again among the waters, so it may keep an inner hydrogen bond that they would really open. A free ligand, or an ion with only water's ligands, usually has the mean of two or three independent searches. Any CCSD(T) value with outer waters is ωB97M-V's, plus what CCSD(T) changes in the reaction without them, in which each proton is for this counted as H₃O⁺ less H₂O. There is none if a species has another form among the waters.", "free_energies": "All methods share the terms for nuclear motion: a rigid rotor with B3LYP-D4's unscaled harmonic vibrations, from differences of its forces, with Grimme's free-rotor entropy for modes under about 100 cm⁻¹. Small imaginary wavenumbers, which waters' nearly free turns often give, count as real. The terms include the spin's multiplicity and the symmetry number, which for a complex and its clusters is that of its donors on the nearest ideal polyhedron, halved if it's chiral and its ligand isn't. A linear complex has the whole molecule's, if that is larger. Other forms, conformers and orbital degeneracy aren't counted. Solutes are at 1 mol/L, and water is the pure liquid.", "energies": "Final energies are single points by PySCF, in the def2-TZVPD basis with density fitting, in SMD's continuum of water at 25 °C, with SMD18's radii for Br and I and at least 2 Å for each metal. Elements past Kr have def2's scalar-relativistic core potentials, and there is no other relativity, no spin–orbit coupling and no counterpoise correction. The second continuum is C-PCM, with 1.2 times the van der Waals radii (1.32 Å for H, and at least 2.4 Å for metals) and no surface tensions. The values in a vacuum are on the same structures. There most ions with two or more negative charges don't bind their last electrons, which only the basis holds in. CCSD(T) is a composite estimate of its basis limit in a vacuum, with ωB97M-V's solvation energy added: Hartree–Fock in quadruple zeta, MP2's correlation extrapolated from triple and quadruple zeta (both by PySCF), and Psi4's DLPNO-CCSD(T) less its local MP2 in triple zeta, with its normal cut-offs, but for a tight one on pairs and looser ones on triples. The bases are jun-cc-pV(n+d)Z for H, B to F and Al to Cl, cc-pwCVnZ for the d block, and aug-cc-pwCVnZ less its highest diffuse shell for the heavier p block, with core potentials from Cu on. The d block's outer cores and the heavier p block's d shells are correlated, and other cores are frozen. On 14 small reactions of ours, the local approximation was 0.014 eV (0.6% of their mean size) from canonical CCSD(T) on average, and at most 0.04 eV (3%), and bound every complex a little too weakly.", "water": "With outer waters, a water molecule's chemical potential is the step from (H₂O)₁₂ to (H₂O)₁₃, by the means of about 16 searches of each. Without them, it's that of one molecule in the continuum, at 55.34 mol/L.", "properties": "Charges, spins and Wiberg's bond orders are of ωB97M-V's orbitals in SMD, in intrinsic atomic orbitals that are built on the free atoms' Hartree–Fock orbitals. The frontier levels are that calculation's too, where the lowest empty one is often a diffuse state, and the dipole is about the centre of mass.", "tests": "Of 464 species that were searched again with twice the starts, 13 came out over 14 kJ/mol lower with outer waters, which is 2.5 powers of ten in a constant, and 13 as much higher. The largest fall was 25 kJ/mol. Of 925 searches of outer waters on ions that had several, 1 ended over 25 kJ/mol above their middle one, or the lower of two. Such a stray is left out, but wouldn't be noticed in a complex with a ligand, which nearly always has only one. In 189 reactions with no outer waters, ωB97M-V/def2-QZVPPD was 2.9 kJ/mol from the main method on average (4.2% of their free energies' mean size). In 189 reactions with no outer waters, ωB97M-V by Psi4 was 0.9 kJ/mol from the main method on average (1.3% of their free energies' mean size).", "runs": "The runs below include those on rival forms, whose warnings needn't apply to the forms that are used."}, "doubts": ["Some of these results are doubtful; see the notes after them."], "results": [{"model": "with 12 outer waters", "equation": "[Pd(C₂H₈N₂)(H₂O)₂]²⁺ + C₂H₈N₂ ⇌ [Pd(C₂H₈N₂)₂]²⁺ + 2 H₂O", "known_error": "Against 553 binding constants that were measured, or follow from measured constants, ωB97M-V's values with 12 outer waters were 2.5 powers of ten off on average (50% of their mean size), with a mean error of +1.8. The other methods' average misses were: PBE0-D3(BJ) 3.3, r²SCAN-D4 2.9, CCSD(T) 2.5 (on 131). Between like-charged cases that differ only in the ion or the ligand, the 2741 changes were off by 67% of their measured mean size, and 92% of the 1754 of a power of ten or more had the right sign. Within one oxidation state, the 2708 changes were off by 67% of their measured mean size, and 92% of the 1736 of a power of ten or more had the right sign. The check of ωB97M-V, whose marks were 2 powers of ten, 50% and 85%, was missed. For the 172 with a ligand that we class, like this one, as binding by two donors, the mean error was +2.3, with a standard deviation of 1.8. For the 78 with this case's charges, the mean error was +2.4, with a standard deviation of 1.8. For the 11 with this ion, the mean error was +0.3, with a standard deviation of 1.9. For the 21 with this ligand, the mean error was +2.8, with a standard deviation of 1.6.", "scatter": "Independent searches of one solute's outer waters scatter by about 6 kJ/mol, which here is a standard deviation of about 1.5 in the value.", "log₁₀ K of binding": {"ωB97M-V": 19.1, "PBE0-D3(BJ)": 20.0, "r²SCAN-D4": 17.9, "CCSD(T)": 21.4}, "agreement": "The 4 methods agree in sign, and span 3.5, or 18% of ωB97M-V's value. They share the structures and the model of the water, whose errors aren't in that spread."}, {"model": "with no outer waters", "equation": "[Pd(C₂H₈N₂)(H₂O)₂]²⁺ + C₂H₈N₂ ⇌ [Pd(C₂H₈N₂)₂]²⁺ + 2 H₂O", "known_error": "Against 553 binding constants that were measured, or follow from measured constants, ωB97M-V's values with no outer waters were 9.3 powers of ten off on average (185% of their mean size), with a mean error of +9.3. The other methods' average misses were: PBE0-D3(BJ) 10.0, r²SCAN-D4 10.1, LC-ωPBE-D3(BJ) 10.4, CCSD(T) 9.1 (on 188). Between like-charged cases that differ only in the ion or the ligand, the 2741 changes were off by 121% of their measured mean size, and 93% of the 1754 of a power of ten or more had the right sign. Within one oxidation state, the 2708 changes were off by 120% of their measured mean size, and 93% of the 1736 of a power of ten or more had the right sign. The check of ωB97M-V, whose marks were 2 powers of ten, 50% and 85%, was missed. For the 172 with a ligand that we class, like this one, as binding by two donors, the mean error was +9.8, with a standard deviation of 4.6. For the 78 with this case's charges, the mean error was +4.3, with a standard deviation of 3.5. For the 11 with this ion, the mean error was +6.0, with a standard deviation of 3.2. For the 21 with this ligand, the mean error was +5.5, with a standard deviation of 1.2.", "log₁₀ K of binding": {"ωB97M-V": 24.7, "PBE0-D3(BJ)": 26.6, "r²SCAN-D4": 25.7, "LC-ωPBE-D3(BJ)": 27.1, "CCSD(T)": 27.0}, "agreement": "The 5 methods agree in sign, and span 2.4, or 10% of ωB97M-V's value. They share the structures and the model of the water, whose errors aren't in that spread.", "in_another_continuum": {"ωB97M-V in C-PCM": 28.0}}], "free_energy's_parts_kJ_per_mol": {"ωB97M-V energy in a vacuum": -205.9, "ωB97M-V SMD solvation": 64.6, "B3LYP-D4 nuclear motion, with spin and symmetry": 0.5, "total with no outer waters": -140.7, "ωB97M-V change to the model with outer waters": 32.0, "total with 12 outer waters": -108.7}, "species": [{"species": "[Pd(C₂H₈N₂)(H₂O)₂]²⁺", "spin": "singlet", "spins_tried": ["singlet"], "coordination_number": 4, "shape": "square planar", "opposite_each_other": ["H₂O and amine N of C₂H₈N₂", "H₂O and amine N of C₂H₈N₂"], "bonds_to_the_centre": [{"donor": "amine N of C₂H₈N₂", "B3LYP-D4_lengths_Å": [2.024, 2.026], "ωB97M-V_bond_orders": [0.48, 0.48]}, {"donor": "H₂O", "B3LYP-D4_lengths_Å": [2.094, 2.096], "ωB97M-V_bond_orders": [0.25, 0.24]}], "ωB97M-V_charges_e": {"Pd": 0.93, "C₂H₈N₂": 0.72, "H₂O, on average": 0.18}, "most_positive_proton": {"on": "O", "ωB97M-V_charge_e": 0.449, "B3LYP-D4_bond_length_Å": 0.974}, "ωB97M-V_levels_eV": {"highest filled": -10.36, "lowest empty": -0.247}, "ωB97M-V_dipole_D": 2.96, "ωB97M-V_SMD_solvation_energy_kJ_per_mol": -875.3, "CCSD_T1_diagnostic": 0.0161, "B3LYP-D4_zero_point_energy_kJ_per_mol": 440.7, "symmetry_number": 2, "searched": {"relaxations by the learned potential": 528, "constitutions ranked by DFT": 19, "forms that DFT began to relax": 6}, "its_clusters_with_outer_waters": [{"hydrogen_bonds_given_to_the_outer_waters": 7, "hydrogen_bonds_taken_from_them": 2, "ωB97M-V_charge_on_them_e": 0.41, "B3LYP-D4_bonds_to_the_centre_Å": {"amine N of C₂H₈N₂": [2.025, 2.036], "H₂O": [2.085, 2.09]}, "ωB97M-V_chemical_potential_less_that_with_no_outer_waters_kJ_per_mol": -19.4}]}, {"species": "C₂H₈N₂", "spin": "singlet", "most_positive_proton": {"on": "N", "ωB97M-V_charge_e": 0.289, "B3LYP-D4_bond_length_Å": 1.022}, "ωB97M-V_most_negative_donor's_charge_e": -0.72, "ωB97M-V_levels_eV": {"highest filled": -8.885, "lowest empty": 1.43}, "ωB97M-V_dipole_D": 0.48, "ωB97M-V_SMD_solvation_energy_kJ_per_mol": -39.3, "CCSD_T1_diagnostic": 0.0093, "B3LYP-D4_zero_point_energy_kJ_per_mol": 288.7, "symmetry_number": 2, "searched": {"relaxations by the learned potential": 132, "constitutions ranked by DFT": 1, "forms that DFT began to relax": 5}, "its_clusters_with_outer_waters": [{"hydrogen_bonds_given_to_the_outer_waters": 0, "hydrogen_bonds_taken_from_them": 2, "ωB97M-V_charge_on_them_e": -0.24, "ωB97M-V_chemical_potential_less_that_with_no_outer_waters_kJ_per_mol": 13.5}, {"hydrogen_bonds_given_to_the_outer_waters": 1, "hydrogen_bonds_taken_from_them": 2, "ωB97M-V_charge_on_them_e": -0.2, "ωB97M-V_chemical_potential_less_that_with_no_outer_waters_kJ_per_mol": 15.6}, {"hydrogen_bonds_given_to_the_outer_waters": 1, "hydrogen_bonds_taken_from_them": 2, "ωB97M-V_charge_on_them_e": -0.24, "ωB97M-V_chemical_potential_less_that_with_no_outer_waters_kJ_per_mol": 13.2}]}, {"species": "[Pd(C₂H₈N₂)₂]²⁺", "spin": "singlet", "spins_tried": ["singlet"], "coordination_number": 4, "shape": "square planar", "bonds_to_the_centre": [{"donor": "amine N of C₂H₈N₂", "B3LYP-D4_lengths_Å": [2.067, 2.067, 2.067, 2.067], "ωB97M-V_bond_orders": [0.38, 0.38, 0.38, 0.38]}], "ωB97M-V_charges_e": {"Pd": 0.83, "C₂H₈N₂, on average": 0.58}, "most_positive_proton": {"on": "N", "ωB97M-V_charge_e": 0.348, "B3LYP-D4_bond_length_Å": 1.024}, "ωB97M-V_levels_eV": {"highest filled": -9.972, "lowest empty": 0.531}, "ωB97M-V_dipole_D": 0.0, "ωB97M-V_SMD_solvation_energy_kJ_per_mol": -788.3, "CCSD_T1_diagnostic": 0.0153, "B3LYP-D4_zero_point_energy_kJ_per_mol": 612.3, "symmetry_number": 4, "searched": {"relaxations by the learned potential": 264, "constitutions ranked by DFT": 8, "forms that DFT began to relax": 5}, "B3LYP-D4_harmonic_wavenumbers_cm⁻¹": "64 121 126 137 211 242 296 299 358 415 443 487 510 522 556 645 692 693 748 882 893 895 902 991 1001 1005 1007 1075 1075 1089 1099 1113 1114 1164 1178 1270 1271 1304 1306 1322 1322 1378 1378 1424 1425 1453 1453 1458 1458 1575 1576 1578 1578 3073 3073 3074 3074 3129 3129 3140 3140 3459 3459 3460 3462 3527 3527 3528 3528", "B3LYP-D4_atoms_Å": "Pd 0.000 0.000 0.000; N 0.017 -2.061 -0.156; C 1.420 -2.521 -0.351; C 2.315 -1.685 0.542; N 2.035 -0.249 0.262; H -0.364 -2.447 0.715; H -0.585 -2.407 -0.909; H 1.679 -2.365 -1.408; H 1.515 -3.592 -0.121; H 3.377 -1.916 0.372; H 2.082 -1.870 1.601; H 2.416 0.346 1.004; H 2.503 0.039 -0.605; N -2.035 0.249 -0.262; C -2.315 1.685 -0.543; C -1.420 2.521 0.350; N -0.017 2.061 0.156; H -2.416 -0.346 -1.003; H -2.503 -0.039 0.605; H -3.377 1.916 -0.373; H -2.082 1.870 -1.601; H -1.515 3.593 0.121; H -1.679 2.365 1.408; H 0.364 2.447 -0.715; H 0.585 2.407 0.909", "its_clusters_with_outer_waters": [{"hydrogen_bonds_given_to_the_outer_waters": 7, "hydrogen_bonds_taken_from_them": 0, "ωB97M-V_charge_on_them_e": 0.25, "B3LYP-D4_bonds_to_the_centre_Å": {"amine N of C₂H₈N₂": [2.06, 2.061, 2.061, 2.066]}, "ωB97M-V_chemical_potential_less_that_with_no_outer_waters_kJ_per_mol": 8.5}], "the_first_cluster's_B3LYP-D4_atoms_Å": "Pd 0.000 0.000 0.000; N 0.140 -2.043 0.229; C 1.571 -2.434 0.277; C 2.318 -1.385 1.081; N 1.996 -0.055 0.505; H -0.317 -2.267 1.127; H -0.375 -2.576 -0.484; H 1.954 -2.466 -0.754; H 1.689 -3.435 0.720; H 3.404 -1.568 1.065; H 1.980 -1.394 2.128; H 2.252 0.715 1.135; H 2.512 0.081 -0.374; N -1.993 0.069 -0.537; C -2.313 1.431 -1.042; C -1.568 2.440 -0.188; N -0.136 2.051 -0.153; H -2.234 -0.639 -1.235; H -2.553 -0.158 0.297; H -3.398 1.612 -1.020; H -1.972 1.493 -2.086; H -1.689 3.460 -0.584; H -1.951 2.422 0.843; H 0.352 2.344 -1.014; H 0.363 2.501 0.624; O -0.702 -3.337 5.187; H 0.078 -2.815 5.434; H -1.377 -3.084 5.836; O 1.554 4.403 -4.546; H 1.969 4.012 -5.331; H 0.634 4.561 -4.812; O -1.882 -3.630 -1.297; H -2.758 -3.197 -1.125; H -1.975 -4.083 -2.148; O 3.079 0.416 -2.293; H 3.272 0.047 -3.168; H 2.570 1.253 -2.448; O -3.435 -1.240 1.720; H -2.752 -1.840 2.122; H -4.095 -1.082 2.411; O 5.117 1.419 -0.761; H 4.451 0.966 -1.335; H 5.182 0.866 0.033; O -1.477 -2.889 2.557; H -1.546 -3.768 2.113; H -1.215 -3.056 3.490; O -4.251 -2.484 -0.589; H -4.549 -1.779 -1.184; H -4.028 -2.025 0.259; O 3.540 3.592 -0.325; H 4.042 4.421 -0.309; H 4.207 2.867 -0.445; O 2.060 2.675 1.805; H 2.283 3.117 2.637; H 2.627 3.102 1.120; O 1.755 2.782 -2.298; H 2.374 3.229 -1.678; H 1.691 3.358 -3.094; O -1.545 -5.142 0.981; H -1.684 -4.680 0.118; H -2.304 -5.737 1.074"}], "notes_on_the_results": {"doubts": ["[Pd(C₂H₈N₂)(H₂O)₂]²⁺: In a cluster with outer waters: It has an imaginary wavenumber of 111i cm⁻¹, which was counted as real, so it may not be a minimum.", "C₂H₈N₂: In a cluster with outer waters: It has an imaginary wavenumber of 102i cm⁻¹, which was counted as real, so it may not be a minimum."]}, "run_times": ["a search by a learned potential (OrbMol-v2, with a cheap continuum), with single points by B3LYP-D4 in C-PCM water in PySCF, 3 runs (3 to 22 atoms): 18 to 201 s each on 8 vCPUs (AMD EPYC).", "relaxation of the likeliest forms by B3LYP-D4 in C-PCM water, in PySCF, 4 runs (19 to 28 atoms): 89 to 537 s each on 8 vCPUs (AMD EPYC).", "a search by a learned potential (OrbMol-v2, with a cheap continuum), with single points and forces by B3LYP-D4 in C-PCM water in PySCF, 2 runs (22 to 25 atoms): 203 to 368 s each on 8 vCPUs (AMD EPYC, Intel Xeon).", "relaxation of the likeliest forms by B3LYP-D4 in C-PCM water, in PySCF, 2 runs (3 to 12 atoms): 17 to 76 s each on 4 vCPUs (AMD EPYC).", "vibrations by B3LYP-D4 in C-PCM water, in PySCF, 2 runs (3 to 12 atoms): 5 to 132 s each on 4 vCPUs (AMD EPYC).", "def2-TZVPD single points in PySCF, in four functionals in SMD water, and in ωB97M-V also in C-PCM and a vacuum, 12 runs (3 to 25 atoms): 11 to 779 s each on 4 vCPUs (AMD EPYC, Intel Xeon).", "vibrations by B3LYP-D4 in C-PCM water, in PySCF, 3 runs (19 to 25 atoms): 193 to 489 s each on 16 vCPUs (AMD EPYC).", "a search of outer waters by a learned potential (OrbMol-v2, with a cheap continuum), 5 runs (48 to 61 atoms): 456 to 1,299 s each on 32 vCPUs (AMD EPYC, Intel Xeon).", "relaxation with outer waters by B3LYP-D4 in C-PCM water, in PySCF, 5 runs (48 to 61 atoms): 571 to 1,164 s each on 16 vCPUs (AMD EPYC).", "vibrations with outer waters by B3LYP-D4 in C-PCM water, in PySCF, 8 runs (48 to 61 atoms): 1,394 to 3,957 s each on 32 vCPUs (AMD EPYC, Intel Xeon).", "def2-TZVPD single points in PySCF, in three functionals in SMD water, 4 runs (48 to 55 atoms): 549 to 1,073 s each on 16 vCPUs (AMD EPYC, Intel Xeon).", "a search by a learned potential (OrbMol-v2, with a cheap continuum), with single points and forces by B3LYP-D4 in C-PCM water in PySCF (31 atoms): 401 s on 16 vCPUs (AMD EPYC).", "def2-TZVPD single points in PySCF, in three functionals in SMD water (61 atoms): 931 s on 32 vCPUs (AMD EPYC)."]}